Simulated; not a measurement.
{"pair": "Co–Sr", "atomic_numbers": [27, 38], "series": ["Short-range repulsion between Co and another atom", "Short-range repulsion between Sr and another atom"], "about": "The energy of two neutral atoms as they're pushed together, over that of the separate atoms in the same method. It sets how an ion scatters and slows in plasma etching, sputtering and implantation. Each value is that of the lowest electronic state found with the nuclei at rest. A real collision can be too fast to stay in that state, and can eject electrons, and in a solid the neighbours change the last few eV.", "method": "All-electron calculations in PySCF, spin-unrestricted, with scalar relativity (spin-free X2C), Gaussian nuclei, density fitting and no spin–orbit coupling. The basis is Dyall's uncontracted all-electron triple-zeta one, to which we added even-tempered diffuse functions, and d and f functions in its gaps. It has no counterpoise correction. Of the functionals, r²SCAN is the main one, and only ωB97M-V has a term for dispersion.", "search": "At each distance r²SCAN searched the spins and the numbers of filled σ, π, δ and φ orbitals, in the like double-zeta basis, with real orbitals and the symmetry C2v. It moved one electron at a time, tried the neighbouring distances' configurations and orbitals, and tried opposite spins on the two atoms. The other methods ranked up to twelve of its configurations within 2 eV of its lowest, in that basis. Its own lowest few and each of theirs were then run in the triple-zeta basis, where each method gives its lowest. They all start from r²SCAN's orbitals, so they can miss a state that it puts higher or lacks, as where Hartree–Fock would part the two spins further, or slide into another of the same symmetry. No solution's stability was tested, so one may be a saddle point, and too high. For each free atom, up to eight within 2 eV were run in every method. A d-block atom was also run from every high-spin filling of its s and d orbitals, and of their hybrids. Under about 100 eV, Hartree–Fock then made a like search of its own for the pair, and gives the lower of its two results. MP2 and CCSD(T) weren't run on that search's states.", "correlated_methods": "CCSD(T) is unrestricted MP2 in the triple-zeta basis, plus the difference between CCSD(T) and MP2 in the double-zeta one, without its highest empty orbitals. For the pair it's the lowest over the configurations that are lowest in r²SCAN, ωB97M-V or MP2. A run with an amplitude over 0.6 has broken down, and isn't counted, for the pair or for an atom. CCSD(T) also needs the same Hartree–Fock determinant in both bases. So under 100 eV it isn't given where a jump in the difference between their MP2 correlation energies suggests otherwise, as at about 0.2% of points. MP2 and CCSD(T) correlate the outer 25 of the 65 electrons, and are given only at distances where a gap still lies between those and the rest. In MP2 tests of four heavy pairs that freeze shallow shells, that raised the repulsion by up to 4% at 20 to 110 eV, and by up to 16% at a few eV.", "formulas": "ZBL, Kr–C and Molière aren't calculations of this pair. They're the general screened Coulomb formulas that simulators of sputtering and implantation use, with the last two on Firsov's screening length, as in SDTrimSP's manual (Mutzke et al., report IPP 2019-02).", "numerical_checks": "A sample of 89 pairs was searched again, about twice as widely. Atoms with open d shells are the hardest to search, and there is one such atom in 39 of those pairs, and two in 14. Of the sample's 1845 distances, the second search was over 0.05 eV lower at 5 (at worst by 0.08 eV, for Mg–La at 2.2 Å, or 4% of its energy of 2.11 eV), and the first at 4 (at worst by 0.12 eV, for Br–Zr at 2 Å, or 7.1% of its energy of -1.67 eV). At 24 test geometries of 12 pairs, a much finer grid, exact integrals on the same density, and dropping fewer nearly dependent functions each moved r²SCAN's repulsion by at most 0.004 eV, and at most 0.7%.", "lab_check": "This sort of pair hasn't been checked against measurements, which we have only for pairs of noble gases. Pairs of noble gases missed our check against 26 curves of 14 pairs, which were fitted to the scattering of fast beams between 1954 and 1974, and mostly come from one review (Leonas, Sov. Phys. Usp. 15, 266 (1973)). At the middles of those curves, from 0.4 to 78 eV, r²SCAN's closest approach is off by a mean 5.4% (the mark was 5%, the signed mean is +3.7% and the worst 13%), CCSD(T)'s by 5.4% and the ZBL formula's by 9.7%. In its changes between pairs, of a mean 0.61 Å, r²SCAN is off by 21% (the mark was a third), with the right sign in 219 of the 222 over 0.1 Å.", "doubts": ["CCSD(T) puts the free Co atom's configuration that is lowest in r²SCAN 0.7 eV over another. So the two methods' curves end in unlike atoms, and r²SCAN's last few eV are less sure, as are the formulas' errors against them.", "Some of these results are doubtful; see the notes after them."], "free_atoms_in_r²SCAN": {"Co": {"spin": 3, "highest_filled_level_eV": -4.22}, "Sr": {"spin": 0, "highest_filled_level_eV": -3.58}}, "energies_eV": [{"distance_Å": 0.25, "r²SCAN": 10458.2, "LDA": 10435.7, "PBE0": 10452.6, "ωB97M-V": 10458.6, "Hartree–Fock": 10466.0, "ZBL": 10636.5, "Kr–C": 10472.6, "Molière": 10488.5}, {"distance_Å": 0.3, "r²SCAN": 6891.7, "LDA": 6873.5, "PBE0": 6887.7, "ωB97M-V": 6892.7, "Hartree–Fock": 6901.4, "ZBL": 6889.4, "Kr–C": 6830.1, "Molière": 7086.3}, {"distance_Å": 0.35, "r²SCAN": 4564.5, "LDA": 4550.7, "PBE0": 4561.6, "ωB97M-V": 4565.7, "Hartree–Fock": 4569.9, "MP2": 4569.0, "CCSD(T)": 4569.0, "ZBL": 4658.4, "Kr–C": 4639.0, "Molière": 5010.3}, {"distance_Å": 0.4, "r²SCAN": 3158.1, "LDA": 3147.6, "PBE0": 3156.6, "ωB97M-V": 3160.1, "Hartree–Fock": 3163.6, "MP2": 3162.2, "CCSD(T)": 3162.6, "ZBL": 3257.4, "Kr–C": 3250.0, "Molière": 3657.5}, {"distance_Å": 0.45, "r²SCAN": 2269.0, "LDA": 2259.2, "PBE0": 2268.4, "ωB97M-V": 2271.2, "Hartree–Fock": 2278.5, "MP2": 2272.8, "CCSD(T)": 2274.2, "ZBL": 2340.0, "Kr–C": 2334.3, "Molière": 2732.1}, {"distance_Å": 0.5, "r²SCAN": 1657.8, "LDA": 1648.7, "PBE0": 1657.0, "ωB97M-V": 1659.5, "Hartree–Fock": 1665.9, "MP2": 1661.4, "CCSD(T)": 1662.1, "ZBL": 1718.6, "Kr–C": 1711.5, "Molière": 2075.9}, {"distance_Å": 0.6, "r²SCAN": 929.7, "LDA": 923.2, "PBE0": 929.1, "ωB97M-V": 931.1, "Hartree–Fock": 935.0, "MP2": 932.3, "CCSD(T)": 932.8, "ZBL": 976.3, "Kr–C": 967.1, "Molière": 1242.2}, {"distance_Å": 0.7, "r²SCAN": 533.1, "LDA": 527.8, "PBE0": 533.4, "ωB97M-V": 535.1, "Hartree–Fock": 540.8, "MP2": 535.9, "CCSD(T)": 536.7, "ZBL": 584.4, "Kr–C": 575.6, "Molière": 768.2}, {"distance_Å": 0.8, "r²SCAN": 297.6, "LDA": 293.5, "PBE0": 297.9, "ωB97M-V": 299.4, "Hartree–Fock": 304.2, "MP2": 297.3, "CCSD(T)": 299.4, "ZBL": 363.6, "Kr–C": 356.2, "Molière": 485.8}, {"distance_Å": 0.9, "r²SCAN": 171.3, "LDA": 168.0, "PBE0": 171.8, "ωB97M-V": 173.0, "Hartree–Fock": 178.0, "MP2": 170.4, "CCSD(T)": 172.8, "ZBL": 233.1, "Kr–C": 227.0, "Molière": 312.3}, {"distance_Å": 1.0, "r²SCAN": 101.6, "LDA": 98.66, "PBE0": 102.2, "ωB97M-V": 103.3, "Hartree–Fock": 108.9, "MP2": 100.2, "CCSD(T)": 103.1, "ZBL": 153.2, "Kr–C": 147.9, "Molière": 203.3}, {"distance_Å": 1.1, "r²SCAN": 61.29, "LDA": 58.55, "PBE0": 62.05, "ωB97M-V": 63.03, "Hartree–Fock": 69.29, "MP2": 59.37, "CCSD(T)": 62.79, "ZBL": 102.8, "Kr–C": 98.07, "Molière": 133.7}, {"distance_Å": 1.2, "r²SCAN": 36.92, "LDA": 34.3, "PBE0": 37.79, "ωB97M-V": 38.71, "Hartree–Fock": 45.57, "MP2": 34.4, "CCSD(T)": 38.46, "ZBL": 70.32, "Kr–C": 65.88, "Molière": 88.7}, {"distance_Å": 1.3, "r²SCAN": 21.84, "LDA": 19.32, "PBE0": 22.81, "ωB97M-V": 23.68, "Hartree–Fock": 31.01, "MP2": 18.72, "CCSD(T)": 23.38, "ZBL": 48.9, "Kr–C": 44.72, "Molière": 59.24}, {"distance_Å": 1.4, "r²SCAN": 12.53, "LDA": 10.09, "PBE0": 13.59, "ωB97M-V": 14.43, "Hartree–Fock": 22.08, "MP2": 8.916, "CCSD(T)": 14.04, "ZBL": 34.53, "Kr–C": 30.61, "Molière": 39.8}, {"distance_Å": 1.5, "r²SCAN": 6.916, "LDA": 4.538, "PBE0": 8.051, "ωB97M-V": 8.857, "Hartree–Fock": 16.0, "MP2": 3.958, "CCSD(T)": 8.488, "ZBL": 24.73, "Kr–C": 21.1, "Molière": 26.88}, {"distance_Å": 1.6, "r²SCAN": 3.661, "LDA": 1.341, "PBE0": 4.853, "ωB97M-V": 5.634, "Hartree–Fock": 12.06, "MP2": 2.363, "CCSD(T)": 5.308, "ZBL": 17.94, "Kr–C": 14.62, "Molière": 18.23}, {"distance_Å": 1.8, "r²SCAN": 0.936, "LDA": -1.215, "PBE0": 1.934, "ωB97M-V": 2.639, "Hartree–Fock": 7.483, "MP2": 0.027, "CCSD(T)": 2.412, "ZBL": 9.775, "Kr–C": 7.114, "Molière": 8.484}, {"distance_Å": 2.0, "r²SCAN": -0.436, "LDA": -1.987, "PBE0": 0.606, "ωB97M-V": 1.275, "Hartree–Fock": 5.128, "MP2": 0.37, "CCSD(T)": 1.258, "ZBL": 5.54, "Kr–C": 3.51, "Molière": 3.997}, {"distance_Å": 2.2, "r²SCAN": -0.831, "LDA": -2.241, "PBE0": 0.227, "ωB97M-V": 0.81, "Hartree–Fock": 3.624, "MP2": 0.171, "CCSD(T)": 0.778, "ZBL": 3.24, "Kr–C": 1.751, "Molière": 1.902}], "closest_approach": {"about": "The turning point of a head-on collision with that energy in the centre-of-mass frame, by interpolating each method's energies.", "values": [{"energy_eV": 1, "distance_Å": {"r²SCAN": 1.793, "LDA": 1.617, "PBE0": 1.914, "ωB97M-V": 2.095, "MP2": 1.652, "CCSD(T)": 2.088, "ZBL": 2.671, "Kr–C": 2.363, "Molière": 2.375}, "formulas'_errors_in_%_of_r²SCAN's_distance": {"ZBL": 49.0, "Kr–C": 31.8, "Molière": 32.4}, "of_the_methods_but_Hartree–Fock": {"spread_in_%_of_r²SCAN's_distance": 26.6, "against_ZBL": "all stop the atoms closer together"}}, {"energy_eV": 3, "distance_Å": {"r²SCAN": 1.633, "LDA": 1.54, "PBE0": 1.706, "ωB97M-V": 1.765, "MP2": 1.558, "CCSD(T)": 1.741, "ZBL": 2.23, "Kr–C": 2.045, "Molière": 2.077}, "formulas'_errors_in_%_of_r²SCAN's_distance": {"ZBL": 36.5, "Kr–C": 25.2, "Molière": 27.2}, "of_the_methods_but_Hartree–Fock": {"spread_in_%_of_r²SCAN's_distance": 13.8, "against_ZBL": "all stop the atoms closer together"}}, {"energy_eV": 10, "distance_Å": {"r²SCAN": 1.439, "LDA": 1.401, "PBE0": 1.458, "ωB97M-V": 1.475, "Hartree–Fock": 1.673, "MP2": 1.385, "CCSD(T)": 1.467, "ZBL": 1.792, "Kr–C": 1.705, "Molière": 1.757}, "formulas'_errors_in_%_of_r²SCAN's_distance": {"ZBL": 24.6, "Kr–C": 18.5, "Molière": 22.1}, "of_the_methods_but_Hartree–Fock": {"spread_in_%_of_r²SCAN's_distance": 6.2, "against_ZBL": "all stop the atoms closer together"}}, {"energy_eV": 30, "distance_Å": {"r²SCAN": 1.24, "LDA": 1.224, "PBE0": 1.246, "ωB97M-V": 1.252, "Hartree–Fock": 1.309, "MP2": 1.224, "CCSD(T)": 1.25, "ZBL": 1.442, "Kr–C": 1.405, "Molière": 1.472}, "formulas'_errors_in_%_of_r²SCAN's_distance": {"ZBL": 16.3, "Kr–C": 13.3, "Molière": 18.7}, "of_the_methods_but_Hartree–Fock": {"spread_in_%_of_r²SCAN's_distance": 2.3, "against_ZBL": "all stop the atoms closer together"}}, {"energy_eV": 100, "distance_Å": {"r²SCAN": 1.003, "LDA": 0.997, "PBE0": 1.004, "ωB97M-V": 1.006, "Hartree–Fock": 1.018, "MP2": 1.0, "CCSD(T)": 1.006, "ZBL": 1.107, "Kr–C": 1.095, "Molière": 1.171}, "formulas'_errors_in_%_of_r²SCAN's_distance": {"ZBL": 10.4, "Kr–C": 9.2, "Molière": 16.7}, "of_the_methods_but_Hartree–Fock": {"spread_in_%_of_r²SCAN's_distance": 0.9, "against_ZBL": "all stop the atoms closer together"}}, {"energy_eV": 300, "distance_Å": {"r²SCAN": 0.799, "LDA": 0.796, "PBE0": 0.799, "ωB97M-V": 0.8, "Hartree–Fock": 0.803, "MP2": 0.798, "CCSD(T)": 0.8, "ZBL": 0.843, "Kr–C": 0.837, "Molière": 0.909}, "formulas'_errors_in_%_of_r²SCAN's_distance": {"ZBL": 5.5, "Kr–C": 4.9, "Molière": 13.9}, "of_the_methods_but_Hartree–Fock": {"spread_in_%_of_r²SCAN's_distance": 0.4, "against_ZBL": "all stop the atoms closer together"}}, {"energy_eV": 1000, "distance_Å": {"r²SCAN": 0.587, "LDA": 0.586, "PBE0": 0.587, "ωB97M-V": 0.587, "Hartree–Fock": 0.588, "MP2": 0.588, "CCSD(T)": 0.588, "ZBL": 0.596, "Kr–C": 0.594, "Molière": 0.644}, "formulas'_errors_in_%_of_r²SCAN's_distance": {"ZBL": 1.4, "Kr–C": 1.2, "Molière": 9.8}, "of_the_methods_but_Hartree–Fock": {"spread_in_%_of_r²SCAN's_distance": 0.3, "against_ZBL": "all stop the atoms closer together"}}, {"energy_eV": 3000, "distance_Å": {"r²SCAN": 0.4075, "LDA": 0.407, "PBE0": 0.4074, "ωB97M-V": 0.4076, "Hartree–Fock": 0.4078, "MP2": 0.4077, "CCSD(T)": 0.4077, "ZBL": 0.4121, "Kr–C": 0.4118, "Molière": 0.4336}, "formulas'_errors_in_%_of_r²SCAN's_distance": {"ZBL": 1.1, "Kr–C": 1.1, "Molière": 6.4}, "of_the_methods_but_Hartree–Fock": {"spread_in_%_of_r²SCAN's_distance": 0.2, "against_ZBL": "all stop the atoms closer together"}}]}, "momentum_transfer_cross_section": {"about": "The classical scattering integral of 1 − cos θ over the impact area, at that energy in the centre-of-mass frame, by our own quadrature. A calculated curve counts only where it's positive, so the pair's attraction is left out. The nuclear stopping is the energy that the moving atom loses to one at rest, integrated over the impact area, and so is that area times half its loss in a head-on collision. It's for the elements' mean masses, and leaves out electronic stopping.", "values": [{"energy_eV": 100, "area_Å²": {"r²SCAN": 3.62, "LDA": 3.59, "PBE0": 3.62, "MP2": 3.6, "ZBL": 4.52, "Kr–C": 4.4, "Molière": 4.96}, "formulas'_errors_in_%_of_r²SCAN's_area": {"ZBL": 24.8, "Kr–C": 21.5, "Molière": 36.8}, "nuclear_stopping": {"Co on Sr": {"energy_in_the_laboratory_eV": 167, "eV_Å²": {"r²SCAN": 291.0, "ZBL": 364.0}}, "Sr on Co": {"energy_in_the_laboratory_eV": 249, "eV_Å²": {"r²SCAN": 433.0, "ZBL": 541.0}}}}, {"energy_eV": 300, "area_Å²": {"r²SCAN": 2.34, "LDA": 2.33, "PBE0": 2.34, "MP2": 2.34, "ZBL": 2.69, "Kr–C": 2.66, "Molière": 3.1}, "formulas'_errors_in_%_of_r²SCAN's_area": {"ZBL": 15.0, "Kr–C": 13.5, "Molière": 32.5}, "nuclear_stopping": {"Co on Sr": {"energy_in_the_laboratory_eV": 502, "eV_Å²": {"r²SCAN": 565.0, "ZBL": 649.0}}, "Sr on Co": {"energy_in_the_laboratory_eV": 746, "eV_Å²": {"r²SCAN": 840.0, "ZBL": 965.0}}}}, {"energy_eV": 1000, "area_Å²": {"r²SCAN": 1.34, "LDA": 1.33, "PBE0": 1.34, "MP2": 1.34, "ZBL": 1.4, "Kr–C": 1.39, "Molière": 1.65}, "formulas'_errors_in_%_of_r²SCAN's_area": {"ZBL": 4.6, "Kr–C": 3.9, "Molière": 23.3}, "nuclear_stopping": {"Co on Sr": {"energy_in_the_laboratory_eV": 1673, "eV_Å²": {"r²SCAN": 1080.0, "ZBL": 1130.0}}, "Sr on Co": {"energy_in_the_laboratory_eV": 2487, "eV_Å²": {"r²SCAN": 1600.0, "ZBL": 1680.0}}}}, {"energy_eV": 3000, "area_Å²": {"r²SCAN": 0.69, "LDA": 0.688, "PBE0": 0.689, "MP2": 0.691, "ZBL": 0.702, "Kr–C": 0.701, "Molière": 0.805}, "formulas'_errors_in_%_of_r²SCAN's_area": {"ZBL": 1.9, "Kr–C": 1.6, "Molière": 16.8}, "nuclear_stopping": {"Co on Sr": {"energy_in_the_laboratory_eV": 5018, "eV_Å²": {"r²SCAN": 1660.0, "ZBL": 1690.0}}, "Sr on Co": {"energy_in_the_laboratory_eV": 7460, "eV_Å²": {"r²SCAN": 2470.0, "ZBL": 2520.0}}}}]}, "electronic_states": {"about": "In r²SCAN. The screening is the energy as a share of the bare nuclei's repulsion. The spin is the excess of electrons with one spin over those with the other, or 2S. Where S² is well over S(S + 1), the determinant mixes several spin states, and its spin needn't be the true ground state's. Other methods' spins are given where their lowest configuration's differs. A dipole is positive if the second atom's end is. The next configuration's energy is over the lowest's, and is given only where one that was run lies within 1 eV. It has to differ in its numbers of σ, π, δ or φ electrons, or of doubly filled orbitals.", "values": [{"distance_Å": 0.25, "screening": 0.177, "electrons": "26 σ, 27 π, 12 δ", "spin": 1, "S²": 0.76, "highest_filled_level_eV": -3.01, "dipole_D": 6.25, "starts_tried": 11}, {"distance_Å": 0.3, "screening": 0.14, "electrons": "28 σ, 25 π, 12 δ", "spin": 1, "S²": 0.76, "highest_filled_level_eV": -3.82, "dipole_D": 3.08, "starts_tried": 10}, {"distance_Å": 0.35, "screening": 0.108, "electrons": "28 σ, 25 π, 12 δ", "spin": 1, "S²": 0.76, "highest_filled_level_eV": -4.49, "dipole_D": 3.19, "spin_in_other_methods": {"Hartree–Fock": 3}, "next_configuration_eV": 0.19, "starts_tried": 19}, {"distance_Å": 0.4, "screening": 0.0855, "electrons": "27 σ, 26 π, 12 δ", "spin": 3, "S²": 3.76, "highest_filled_level_eV": -5.11, "dipole_D": 2.81, "starts_tried": 18}, {"distance_Å": 0.45, "screening": 0.0691, "electrons": "27 σ, 28 π, 10 δ", "spin": 3, "S²": 3.75, "highest_filled_level_eV": -5.03, "dipole_D": 2.72, "next_configuration_eV": 0.96, "starts_tried": 18}, {"distance_Å": 0.5, "screening": 0.0561, "electrons": "28 σ, 28 π, 9 δ", "spin": 1, "S²": 0.81, "highest_filled_level_eV": -3.83, "dipole_D": 0.97, "next_configuration_eV": 0.18, "starts_tried": 20}, {"distance_Å": 0.6, "screening": 0.0378, "electrons": "28 σ, 28 π, 9 δ", "spin": 1, "S²": 0.97, "highest_filled_level_eV": -2.25, "dipole_D": 0.08, "next_configuration_eV": 0.04, "starts_tried": 20}, {"distance_Å": 0.7, "screening": 0.0253, "electrons": "29 σ, 28 π, 8 δ", "spin": 1, "S²": 0.78, "highest_filled_level_eV": -2.8, "dipole_D": 0.46, "starts_tried": 12}, {"distance_Å": 0.8, "screening": 0.0161, "electrons": "29 σ, 28 π, 8 δ", "spin": 1, "S²": 0.76, "highest_filled_level_eV": -2.84, "dipole_D": 0.37, "starts_tried": 7}, {"distance_Å": 0.9, "screening": 0.0104, "electrons": "29 σ, 28 π, 8 δ", "spin": 1, "S²": 0.75, "highest_filled_level_eV": -2.89, "dipole_D": 1.72, "starts_tried": 6}, {"distance_Å": 1.0, "screening": 0.00688, "electrons": "29 σ, 28 π, 8 δ", "spin": 1, "S²": 0.75, "highest_filled_level_eV": -2.89, "dipole_D": 2.8, "starts_tried": 6}, {"distance_Å": 1.1, "screening": 0.00456, "electrons": "29 σ, 28 π, 8 δ", "spin": 1, "S²": 0.75, "highest_filled_level_eV": -2.87, "dipole_D": 3.49, "starts_tried": 6}, {"distance_Å": 1.2, "screening": 0.003, "electrons": "29 σ, 28 π, 8 δ", "spin": 1, "S²": 0.75, "highest_filled_level_eV": -2.84, "dipole_D": 3.98, "starts_tried": 6}, {"distance_Å": 1.3, "screening": 0.00192, "electrons": "29 σ, 28 π, 8 δ", "spin": 1, "S²": 0.75, "highest_filled_level_eV": -2.83, "dipole_D": 4.31, "starts_tried": 8}, {"distance_Å": 1.4, "screening": 0.00119, "electrons": "29 σ, 28 π, 8 δ", "spin": 1, "S²": 0.75, "highest_filled_level_eV": -2.86, "dipole_D": 4.53, "starts_tried": 13}, {"distance_Å": 1.5, "screening": 0.000702, "electrons": "29 σ, 28 π, 8 δ", "spin": 1, "S²": 0.75, "highest_filled_level_eV": -2.91, "dipole_D": 4.62, "starts_tried": 14}, {"distance_Å": 1.6, "screening": 0.000396, "electrons": "29 σ, 28 π, 8 δ", "spin": 1, "S²": 0.76, "highest_filled_level_eV": -3.02, "dipole_D": 4.64, "starts_tried": 15}, {"distance_Å": 1.8, "screening": 0.000114, "electrons": "30 σ, 28 π, 7 δ", "spin": 1, "S²": 0.95, "highest_filled_level_eV": -3.26, "dipole_D": 3.38, "spin_in_other_methods": {"Hartree–Fock": 3}, "next_configuration_eV": 0.05, "starts_tried": 21}, {"distance_Å": 2.0, "screening": -5.9e-05, "electrons": "30 σ, 28 π, 7 δ", "spin": 1, "S²": 1.0, "highest_filled_level_eV": -3.23, "dipole_D": 3.75, "spin_in_other_methods": {"Hartree–Fock": 3}, "next_configuration_eV": 0.81, "starts_tried": 17}, {"distance_Å": 2.2, "screening": -0.000124, "electrons": "30 σ, 28 π, 7 δ", "spin": 1, "S²": 1.15, "highest_filled_level_eV": -2.87, "dipole_D": 4.2, "spin_in_other_methods": {"ωB97M-V": 3, "Hartree–Fock": 3, "MP2": 3, "CCSD(T)": 3}, "next_configuration_eV": 0.46, "starts_tried": 18}]}, "convergence_with_the_basis": [{"distance_Å": 0.4, "r²SCAN_eV": {"double_zeta": 3199.0, "triple_zeta": 3158.1, "quadruple_zeta": 3155.9}, "triple_over_quadruple_in_%": 0.1}, {"distance_Å": 0.8, "r²SCAN_eV": {"double_zeta": 300.1, "triple_zeta": 297.6, "quadruple_zeta": 297.1}, "triple_over_quadruple_in_%": 0.1}, {"distance_Å": 1.2, "r²SCAN_eV": {"double_zeta": 37.53, "triple_zeta": 36.92, "quadruple_zeta": 36.76}, "triple_over_quadruple_in_%": 0.4}, {"distance_Å": 1.6, "r²SCAN_eV": {"double_zeta": 3.778, "triple_zeta": 3.661, "quadruple_zeta": 3.603}, "triple_over_quadruple_in_%": 1.6}], "against_VASP": {"about": "How close VASP's PAW files can come. These are other runs than those above: r²SCAN without spin and with Fermi smearing of 0.3 eV, for the pair and its atoms, so that both codes treat spin and occupations alike. The values are free energies. VASP had its PBE-made files, a cubic box of 11 Å and the stated cutoff. Its error is against PySCF with all electrons, and includes those of its frozen cores, its overlapping spheres, its cutoff and its box, and that of PySCF's basis. The box's reached 3.5% in tests with Cs, at 3 eV. VASP's error is given as a percentage only where the all-electron repulsion is over 3 eV. A null is a run that didn't converge or finish, as VASP's may not where its spheres overlap far.", "values": [{"distance_Å": 0.9, "all_electrons_eV": 169.7, "VASP_eV": {"Co and Sr_sv at 400 eV": 156.7, "Co_pv and Sr_sv at 400 eV": 258.9, "Co_sv_GW and Sr_sv_GW at 900 eV": 234.1}, "error_in_%": {"Co and Sr_sv at 400 eV": -7.6, "Co_pv and Sr_sv at 400 eV": 52.6, "Co_sv_GW and Sr_sv_GW at 900 eV": 38.0}}, {"distance_Å": 1.0, "all_electrons_eV": 100.0, "VASP_eV": {"Co and Sr_sv at 400 eV": 98.5, "Co_pv and Sr_sv at 400 eV": 162.9, "Co_sv_GW and Sr_sv_GW at 900 eV": 142.0}, "error_in_%": {"Co and Sr_sv at 400 eV": -1.5, "Co_pv and Sr_sv at 400 eV": 62.9, "Co_sv_GW and Sr_sv_GW at 900 eV": 41.9}}, {"distance_Å": 1.1, "all_electrons_eV": 59.73, "VASP_eV": {"Co and Sr_sv at 400 eV": 64.6, "Co_pv and Sr_sv at 400 eV": 102.4, "Co_sv_GW and Sr_sv_GW at 900 eV": 82.87}, "error_in_%": {"Co and Sr_sv at 400 eV": 8.2, "Co_pv and Sr_sv at 400 eV": 71.4, "Co_sv_GW and Sr_sv_GW at 900 eV": 38.8}}, {"distance_Å": 1.2, "all_electrons_eV": 35.36, "VASP_eV": {"Co and Sr_sv at 400 eV": 42.69, "Co_pv and Sr_sv at 400 eV": 62.23, "Co_sv_GW and Sr_sv_GW at 900 eV": 46.27}, "error_in_%": {"Co and Sr_sv at 400 eV": 20.7, "Co_pv and Sr_sv at 400 eV": 76.0, "Co_sv_GW and Sr_sv_GW at 900 eV": 30.8}}, {"distance_Å": 1.3, "all_electrons_eV": 20.28, "VASP_eV": {"Co and Sr_sv at 400 eV": 26.59, "Co_pv and Sr_sv at 400 eV": 35.69, "Co_sv_GW and Sr_sv_GW at 900 eV": 24.55}, "error_in_%": {"Co and Sr_sv at 400 eV": 31.1, "Co_pv and Sr_sv at 400 eV": 76.0, "Co_sv_GW and Sr_sv_GW at 900 eV": 21.0}}, {"distance_Å": 1.4, "all_electrons_eV": 10.97, "VASP_eV": {"Co and Sr_sv at 400 eV": 15.3, "Co_pv and Sr_sv at 400 eV": 19.12, "Co_sv_GW and Sr_sv_GW at 900 eV": 12.25}, "error_in_%": {"Co and Sr_sv at 400 eV": 39.5, "Co_pv and Sr_sv at 400 eV": 74.3, "Co_sv_GW and Sr_sv_GW at 900 eV": 11.7}}, {"distance_Å": 1.5, "all_electrons_eV": 5.341, "VASP_eV": {"Co and Sr_sv at 400 eV": 8.029, "Co_pv and Sr_sv at 400 eV": 9.42, "Co_sv_GW and Sr_sv_GW at 900 eV": 5.575}, "error_in_%": {"Co and Sr_sv at 400 eV": 50.3, "Co_pv and Sr_sv at 400 eV": 76.4, "Co_sv_GW and Sr_sv_GW at 900 eV": 4.4}}, {"distance_Å": 1.6, "all_electrons_eV": 2.054, "VASP_eV": {"Co and Sr_sv at 400 eV": 3.635, "Co_pv and Sr_sv at 400 eV": 4.066, "Co_sv_GW and Sr_sv_GW at 900 eV": 2.035}}, {"distance_Å": 1.8, "all_electrons_eV": -0.834, "VASP_eV": {"Co and Sr_sv at 400 eV": -0.297, "Co_pv and Sr_sv at 400 eV": -0.252, "Co_sv_GW and Sr_sv_GW at 900 eV": -0.848}}, {"distance_Å": 2.0, "all_electrons_eV": -1.717, "VASP_eV": {"Co and Sr_sv at 400 eV": -1.518, "Co_pv and Sr_sv at 400 eV": -1.505, "Co_sv_GW and Sr_sv_GW at 900 eV": -1.712}}, {"distance_Å": 2.2, "all_electrons_eV": -1.995, "VASP_eV": {"Co and Sr_sv at 400 eV": -1.928, "Co_pv and Sr_sv at 400 eV": -1.923, "Co_sv_GW and Sr_sv_GW at 900 eV": -1.997}}]}, "notes_on_the_results": {"doubts": ["At 1.6, 1.8, 2 Å a coupled-cluster amplitude is over 0.25, so one determinant describes the pair poorly, and MP2 and CCSD(T) are less sure there.", "At 1.2, 1.3, 1.4, 1.5, 1.6, 1.8 Å MP2 is over 1.5 eV and over 10% from CCSD(T), so its second order isn't enough there."]}, "run_times": ["a free atom's levels in PySCF, in r²SCAN and then Hartree–Fock, to choose its frozen core, 2 runs (1 atoms): 3 to 7 s each on 16 vCPUs (AMD EPYC).", "all-electron runs of a free atom in PySCF: a search of its configurations in r²SCAN, and then LDA, PBE0, ωB97M-V, Hartree–Fock, MP2 and CCSD(T), 2 runs (1 atoms): 34 to 205 s each on 16 vCPUs (AMD EPYC).", "all-electron runs of the pair at each distance in PySCF: a search of its configurations in r²SCAN, and then LDA, PBE0, ωB97M-V, Hartree–Fock, MP2 and CCSD(T) (2 atoms): 4,805 s on 32 vCPUs (Intel Xeon).", "a search of the pair's configurations, in all-electron Hartree–Fock in PySCF (2 atoms): 2,524 s on 16 vCPUs (AMD EPYC).", "all-electron runs of a free atom in PySCF, from each high-spin filling of its s and d orbitals: r²SCAN, LDA, PBE0, ωB97M-V, Hartree–Fock, MP2 and CCSD(T) (1 atoms): 135 s on 16 vCPUs (Intel Xeon).", "all-electron r²SCAN single points without spin in PySCF, of the pair and its atoms (2 atoms): 189 s on 16 vCPUs (Intel Xeon)."]}